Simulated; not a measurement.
{"material": "amorphous Hf₉₁La₉ oxide", "family": "amorphous high-κ oxides", "design": {"base": "Hf", "second": "La", "second_percent": 9, "third": null, "third_percent": 0, "fourth": null, "fourth_percent": 0, "nitrogen": 0}, "nominal_atomic_percent": {"Hf": 30.8, "La": 3.05, "O": 66.16}, "method": "One cell of this glass, which learned potentials quenched from the melt and DFT then relaxed. One cell's values scatter about the glass's. Springs kept the hot anions from pairing. So fast a quench leaves more disorder than a real glass has, and the composition may really crystallise or unmix. VASP then calculated the cells in r²SCAN+rVV10 at one k-point, without spin. A cell counts as relaxed if no force is over 0.15 eV/Å. A learned potential proposes how the ions follow a strain or a field, and directions in which it slides are pinned. That can leave one cell's modulus a fifth too high. The moduli are Voigt's averages, an upper bound. Neighbours are counted within 1.32 times the cation's usual distance to its three nearest anions, and their means are over the cations. The mean bond length averages each kind of bond's median. The formation energy is from the elements' crystals and molecules, whose runs had their own cutoff and k-meshes, with no correction. The electrons' responses are plain r²SCAN's. The spectrum is of independent electrons on a finer mesh, with the empty bands raised by HSE06's shift. Tauc's line is fitted where α is 30,000 to 200,000 per cm, and no gap is given where it ends well below the cells' lowest transitions. The index is at 633 nm, from ε∞ in a finite field, with that spectrum's dispersion.", "check_against_measurements": {"summary": "Against measurements on dense films and bulk glasses of oxides and oxynitrides, this method's mean error, and its root-mean-square error in a change, were: density 1% low and 5% (45 cases); Young's modulus 18% low and 21% (29 cases); index 1% high and 3% (34 cases); dielectric constant κ 3% low and 37% (76 cases); Tauc gap 13% low and 23% (31 cases, and 1 with no value). Over amorphous materials of all sorts, they were 1% high and 2% for 50 bond lengths, and 1% high and 13% for 53 coordination numbers. No formation energy or thermal conductivity was compared.", "properties": {"density": {"bar": "met", "least_change_taken_as_resolved": "12%"}, "Young's modulus": {"bar": "missed, with an error in a change of 21% (23% among films), against a bar of 11% and 64% for predicting no change", "least_change_taken_as_resolved": "26%"}, "refractive index": {"bar": "missed, with an error in a change of 4.1% among films, against a bar of 3.5% and 19% for predicting no change", "least_change_taken_as_resolved": "7%"}, "dielectric constant κ": {"bar": "missed, with an error in a change of 37% (45% among films), against a bar of 15% and 90% for predicting no change", "least_change_taken_as_resolved": "57%"}, "Tauc gap": {"bar": "missed, with an error in a change of 23%, against a bar of 9% and 39% for predicting no change", "least_change_taken_as_resolved": "26%"}, "mean bond length": {"bar": "missed, with an error in a change of 2.7% among films, against a bar of 2% and 22% for predicting no change", "least_change_taken_as_resolved": "4%"}, "mean coordination number": {"bar": "missed, with an error in a change of 13% (15% among films), against a bar of 10% and 69% for predicting no change", "least_change_taken_as_resolved": "17%"}}}, "atoms_in_the_cell": {"Hf": 31, "La": 4, "O": 68}, "density_g_per_cm3": 9.091, "youngs_modulus_gpa": 163.074, "mean_coordination": 6.657, "mean_bond_length_angstrom": 2.189, "formation_energy_ev_per_atom": -3.768, "static_dielectric_constant": 20.288, "refractive_index": 2.086, "tauc_gap_ev": 5.588, "bulk_modulus_gpa": 135.957, "shear_modulus_gpa": 62.717, "electronic_dielectric_constant": 4.228, "hse06_gap_between_levels_at_gamma_ev": 5.225, "failures": [], "structure_from_the_learned_potential": {"cubic_cell_side_angstrom": 10.978, "positions_angstrom": {"Hf": [[3.96, 6.611, 5.774], [4.526, 0.519, 0.651], [10.295, 3.358, 6.973], [5.346, 3.553, 10.559], [7.073, 7.721, 5.103], [8.402, 10.799, 6.849], [9.592, 5.826, 4.604], [5.125, 5.445, 3.015], [3.601, 5.733, 8.902], [7.147, 0.149, 3.157], [8.589, 7.808, 8.387], [0.018, 1.405, 0.911], [0.082, 10.611, 9.441], [1.995, 9.373, 0.83], [4.963, 2.691, 4.818], [5.627, 1.588, 7.864], [9.934, 1.495, 4.454], [0.899, 7.031, 6.613], [4.912, 8.627, 2.264], [6.854, 4.822, 7.214], [10.458, 4.474, 1.82], [4.91, 10.204, 5.609], [2.013, 0.296, 3.445], [2.996, 9.267, 8.584], [7.502, 3.186, 2.094], [1.43, 3.363, 9.471], [0.13, 6.931, 10.286], [8.491, 2.646, 9.406], [2.544, 3.159, 1.939], [2.061, 6.969, 2.813], [2.269, 0.928, 6.681]], "La": [[10.056, 8.981, 2.995], [1.778, 4.044, 5.069], [7.75, 10.264, 10.628], [7.305, 6.337, 0.034]], "O": [[5.05, 5.73, 7.36], [7.982, 8.748, 6.632], [10.577, 7.588, 5.208], [9.348, 7.981, 10.37], [2.53, 8.228, 6.873], [0.814, 3.31, 2.996], [6.252, 3.011, 6.313], [1.488, 9.241, 2.982], [5.783, 9.888, 0.937], [10.919, 5.203, 6.292], [9.528, 2.667, 1.51], [3.466, 3.639, 9.474], [9.978, 5.535, 0.222], [3.294, 7.884, 1.3], [6.513, 1.339, 1.605], [5.471, 0.791, 4.276], [8.124, 1.863, 3.594], [10.378, 3.426, 9.084], [3.92, 2.099, 6.584], [7.629, 1.03, 8.478], [1.05, 1.287, 5.084], [6.034, 7.017, 1.982], [3.071, 5.147, 2.314], [9.531, 1.036, 10.318], [3.284, 10.333, 10.498], [6.152, 9.326, 3.926], [3.01, 10.67, 5.146], [2.002, 1.111, 1.528], [4.167, 2.535, 0.937], [10.884, 0.508, 2.92], [0.119, 10.33, 0.537], [1.561, 5.496, 9.653], [3.646, 10.4, 2.283], [8.474, 7.383, 3.729], [5.89, 6.167, 4.788], [3.744, 7.642, 9.296], [6.294, 3.358, 8.743], [1.001, 3.417, 0.527], [1.318, 2.74, 7.381], [8.708, 4.787, 2.82], [3.162, 2.248, 3.677], [1.371, 10.601, 7.879], [7.059, 8.487, 9.483], [9.766, 1.35, 6.548], [9.435, 9.952, 8.412], [10.64, 7.225, 8.228], [7.779, 5.977, 8.698], [5.189, 8.298, 6.094], [2.543, 5.63, 7.085], [3.964, 7.363, 3.683], [8.358, 10.078, 1.955], [5.983, 4.522, 1.365], [1.055, 1.372, 9.946], [1.259, 8.857, 9.812], [5.305, 1.279, 9.89], [3.997, 4.617, 4.8], [7.537, 3.457, 10.938], [4.064, 10.745, 7.566], [0.179, 5.916, 3.13], [2.02, 6.48, 4.822], [6.419, 0.125, 6.591], [0.811, 7.597, 1.141], [6.124, 3.696, 3.575], [8.781, 10.677, 4.748], [8.107, 6.019, 6.016], [8.468, 3.579, 7.566], [9.954, 3.479, 4.929], [5.235, 5.486, 10.119]]}}, "structure_relaxed_by_dft": {"cubic_cell_side_angstrom": 10.945, "positions_angstrom": {"Hf": [[3.952, 6.6, 5.78], [4.501, 0.521, 0.668], [10.26, 3.371, 6.952], [5.327, 3.539, 10.526], [7.056, 7.699, 5.078], [8.389, 10.777, 6.809], [9.566, 5.807, 4.58], [5.102, 5.428, 3.029], [3.584, 5.714, 8.889], [7.134, 0.16, 3.159], [8.554, 7.774, 8.335], [0.014, 1.386, 0.926], [0.07, 10.571, 9.42], [1.991, 9.35, 0.84], [4.942, 2.686, 4.811], [5.619, 1.58, 7.842], [9.925, 1.53, 4.413], [0.901, 7.036, 6.578], [4.912, 8.598, 2.265], [6.828, 4.812, 7.17], [10.418, 4.433, 1.8], [4.893, 10.175, 5.598], [2.009, 0.286, 3.45], [2.99, 9.251, 8.573], [7.461, 3.182, 2.084], [1.43, 3.347, 9.434], [0.125, 6.923, 10.252], [8.466, 2.655, 9.378], [2.527, 3.126, 1.93], [2.05, 6.947, 2.811], [2.259, 0.937, 6.67]], "La": [[10.019, 8.973, 2.96], [1.75, 4.06, 5.005], [7.695, 10.236, 10.566], [7.306, 6.298, 0.044]], "O": [[5.021, 5.704, 7.352], [7.973, 8.731, 6.587], [10.557, 7.581, 5.15], [9.302, 7.963, 10.335], [2.54, 8.229, 6.847], [0.745, 3.135, 2.96], [6.253, 2.989, 6.295], [1.502, 9.198, 2.995], [5.76, 9.849, 0.933], [10.892, 5.21, 6.276], [9.468, 2.647, 1.471], [3.461, 3.611, 9.421], [9.939, 5.517, 0.217], [3.279, 7.856, 1.303], [6.464, 1.351, 1.609], [5.452, 0.785, 4.269], [8.108, 1.881, 3.572], [10.35, 3.417, 9.054], [3.918, 2.092, 6.565], [7.626, 1.04, 8.441], [1.042, 1.288, 5.073], [6.03, 6.982, 1.991], [3.027, 5.095, 2.339], [9.514, 1.036, 10.278], [3.276, 10.296, 10.468], [6.14, 9.297, 3.913], [2.992, 10.634, 5.148], [2.018, 1.055, 1.509], [4.125, 2.525, 0.921], [10.856, 0.474, 2.909], [0.107, 10.282, 0.543], [1.549, 5.478, 9.643], [3.657, 10.356, 2.306], [8.45, 7.355, 3.694], [5.893, 6.117, 4.812], [3.719, 7.621, 9.279], [6.283, 3.349, 8.716], [1.002, 3.412, 0.528], [1.321, 2.748, 7.348], [8.674, 4.781, 2.792], [3.153, 2.243, 3.67], [1.368, 10.576, 7.87], [7.02, 8.465, 9.412], [9.729, 1.379, 6.499], [9.409, 9.922, 8.369], [10.605, 7.214, 8.201], [7.744, 5.95, 8.669], [5.191, 8.271, 6.071], [2.517, 5.641, 7.072], [3.97, 7.312, 3.67], [8.321, 10.073, 1.923], [5.915, 4.484, 1.374], [1.059, 1.366, 9.931], [1.257, 8.819, 9.794], [5.323, 1.26, 9.879], [3.981, 4.603, 4.803], [7.512, 3.498, 10.902], [4.06, 10.727, 7.555], [0.236, 5.793, 3.146], [2.022, 6.489, 4.819], [6.408, 0.12, 6.568], [0.786, 7.567, 1.165], [6.112, 3.694, 3.585], [8.754, 10.663, 4.704], [8.106, 6.026, 6.014], [8.441, 3.595, 7.546], [9.923, 3.515, 4.9], [5.214, 5.469, 10.096]]}}, "run_times": ["melt and quench on the learned potential PET-MAD-S 1.6 (with VASP's single points, to correct its pressure), 4 runs (98 to 103 atoms): 4,750 to 7,299 s each on 4 vCPUs (AMD EPYC, Intel Xeon).", "r²SCAN+rVV10 relaxation in VASP, 6 runs (98 to 103 atoms): 359 to 876 s each on 16 vCPUs (AMD EPYC, Intel Xeon).", "r²SCAN response to a field in VASP, 4 runs (98 to 103 atoms): 1,762 to 3,526 s each on 16 vCPUs (AMD EPYC).", "r²SCAN+rVV10 force constants in VASP, 4 runs (98 to 103 atoms): 823 to 1,433 s each on 16 vCPUs (AMD EPYC).", "r²SCAN+rVV10 elastic constants in VASP, 6 runs (98 to 103 atoms): 1,041 to 3,872 s each on 16 vCPUs (AMD EPYC, Intel Xeon).", "HSE06 levels in VASP, 4 runs (98 to 103 atoms): 234 to 376 s each on 16 vCPUs (AMD EPYC, Intel Xeon).", "r²SCAN optical spectrum in VASP, 4 runs (98 to 103 atoms): 784 to 1,416 s each on 16 vCPUs (AMD EPYC, Intel Xeon).", "melt and quench on the learned potential PET-MAD-S 1.6, 2 runs (100 atoms): 3,372 to 4,502 s each on 4 vCPUs (Intel Xeon)."]}